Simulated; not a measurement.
{"formula": "V4ZnAsN2", "space_group": "P-6m2", "property": "magnetic ground state among collinear orders", "method": {"name": "r²SCAN", "program": "dft", "known_error": "On metals of V to Ni other than oxides and halides in our tests, it told rightly whether a magnet has a net moment or is an antiferromagnet in 82 of 96, made strong magnets' net moments 14% too large on average, and gave moments to 13 of 22 that have no magnetic order. Its competing phases and elements may have used any of our builds. Put on one zero, their energies agreed within 0.13 meV per atom in nine of ten, but about one magnetic run in fifty ended in another state."}, "notes": ["The moments are spins alone, and a site's is that within a sphere whose radius is about 0.4 of its atom's shortest bond.", "A label such as V1 counts that element's sites, in the structure's order.", "Plain r²SCAN's moments in the antiferromagnetic metals that we tested were about right where the measured ones are large, but 1 to 2 μB too high where those are about 2 μB or less. Plain r²SCAN also gives moments, small or large, to many metals that have no magnetic order."], "caution": "Some of these results are doubtful; see the notes after them.", "values": {"magnetic_order": "antiferromagnetic", "kind_of_order_is_decided_in_this_method": true, "net_moment_μB_per_formula_unit": 0.0, "site_moments_μB": {"V1": [0.59, -0.59], "V2": [0.74, -0.74]}, "list_of_orders": [{"order": "the ground state's order (spins opposed in 1/3 of the V1–V2 pairs at 2.70 Å, 2/3 of the V2–V2 pairs at 2.98 Å, none of the V1–V1 pairs at 3.72 Å, all of the V1–V2 pairs at 4.02 Å and all of the V2–V2 pairs at 4.24 Å)", "energy_meV_per_magnetic_atom": -8.4}, {"order": "spins opposed in all of the V1–V2 pairs at 2.70 Å, none of the V2–V2 pairs at 2.98 Å, none of the V1–V1 pairs at 3.72 Å, all of the V1–V2 pairs at 4.02 Å and all of the V2–V2 pairs at 4.24 Å", "energy_meV_per_magnetic_atom": -7.1}, {"order": "spins opposed in all of the V1–V2 pairs at 2.70 Å, none of the V2–V2 pairs at 2.98 Å, all of the V1–V1 pairs at 3.72 Å, all of the V1–V2 pairs at 4.02 Å and all of the V2–V2 pairs at 4.24 Å (0.2 to 0.7 μB on V)", "energy_meV_per_magnetic_atom": -6.2}, {"order": "spins opposed in all of the V1–V2 pairs at 2.70 Å, none of the V2–V2 pairs at 2.98 Å, none of the V1–V1 pairs at 3.72 Å, all of the V1–V2 pairs at 4.02 Å and none of the V2–V2 pairs at 4.24 Å (0.4 μB on V)", "energy_meV_per_magnetic_atom": 0}]}, "structure": {"cell": {"a": 2.973, "c": 12.23}, "sites": [["V", "2g", 0, 0, 0.3471], ["V", "2h", "1/3", "2/3", 0.1737], ["Zn", "1a", 0, 0, 0], ["As", "1d", "1/3", "2/3", 0.5], ["N", "2i", "2/3", "1/3", 0.258]], "relaxed_in": "r²SCAN", "starting_structure": "a calculated one from the Open Quantum Materials Database"}, "ground_state": {"method": "r²SCAN", "program": "dft", "energy_above_hull_meV_per_atom": 141}, "notes_on_the_results": {"notes": ["By their coarse meshes of k-points, the list's energies can be several meV off.", "Spins are opposed in 1/3 of the V1–V2 pairs at 2.73 Å and in 2/3 of the V1–V1 pairs at 2.97 Å. The pairs that N bridges at over 140° are V–N–V at 4.03 Å (179°), all opposed.", "This is the lowest state found from 19 collinear starts. The list's distances and energies, per V, are from rougher runs with fewer k-points, on the structure relaxed from parallel spins. With the two compared states relaxed and with the full k-points, this state lies 12.4 meV per V below the state that parallel spins led to. Some spins of a parallel start turned over by themselves, so there is no relaxed parallel state to compare with. The list leaves out further states, from −6.1 up.", "In its magnetic order, a distortion strains the crystal by up to 0.4%, which is averaged out in the structure that is given."]}}